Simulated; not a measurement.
{"formula": "Sc4Ni2PdAu", "space_group": "R-3m", "property": "relaxed structure and formation energy", "method": {"name": "r²SCAN", "program": "our DFT code", "known_error": "On magnetic metals in our tests, it missed measured formation enthalpies by 0.08 eV per atom and volumes by 2% on average. Its competing phases and elements may have used any of our builds. Put on one zero, their energies agreed within 0.13 meV per atom in nine of ten, but about one magnetic run in fifty ended in another state."}, "notes": ["A learned potential took the relaxation's first steps, and DFT finished it. No distortion of lower symmetry was looked for, except any that an order of spins or orbitals brings, so the crystal may be unstable against one.", "The values with spin–orbit coupling rest on a further run, with no atom moved and the spins started along c. All the others leave it out. In our tests on six compounds, our DFT code and VASP differed by 0.01 eV per atom on average in the coupling's effect on the formation energy.", "The hull is built from a list of measured and predicted phases of these elements, in the same method. Most of those were relaxed by a learned potential and then loosely by DFT, which in a few left the potential's cell as it was.", "In our tests the cohesive energies of 22 transition metals missed by 0.4 eV per atom on average, and a compound carries its elements' errors in proportion.", "The states at the Fermi level are averaged over about 0.1 eV.", "A label such as Sc1 counts that element's sites, in the structure's order.", "Our list of phases has no other structure of this formula, so none was compared."], "caution": "Some of these results are doubtful; see the notes after them.", "values": {"formation_energy_eV_per_atom": -0.644, "energy_above_hull_meV_per_atom": 34, "cohesive_energy_eV_per_atom": 4.76, "band_gap_eV": 0.0, "states_at_fermi_level_per_eV_per_atom": 0.62, "unenhanced_sommerfeld_coefficient_mJ_per_K2_per_mol_of_atoms": 1.47, "density_g_per_cm3": 7.24, "volume_Å3_per_atom": 17.23, "magnetic_order": "antiferromagnetic", "kind_of_order_is_decided_in_this_method": false, "net_moment_μB_per_formula_unit": 0.0, "formation_energy_with_spin_orbit_eV_per_atom": -0.656, "band_gap_with_spin_orbit_eV": 0.0, "states_at_fermi_level_with_spin_orbit_per_eV_per_atom": 0.61, "dimensions_of_bonding": 3, "is_polar": false, "nearest_neighbours_Å": {"Sc–Ni": 2.74, "Sc–Pd": 2.78, "Sc–Au": 2.83}, "neighbours": {"Sc1": "1 Pd at 2.78 Å, 4 Ni (3 at 2.82 and 1 at 2.91 Å), 3 Au at 2.83 Å and 6 Sc (3 at 3.25 and 3 at 3.31 Å)", "Sc2": "4 Ni (1 at 2.74 and 3 at 2.81 Å), 3 Pd at 2.81 Å, 1 Au at 2.86 Å and 6 Sc (3 at 3.21 and 3 at 3.25 Å)", "Ni": "8 Sc at 2.74 to 2.91 Å, 3 Pd at 3.23 Å and 3 Au at 3.28 Å", "Pd": "8 Sc (2 at 2.78 and 6 at 2.81 Å) and 6 Ni at 3.23 Å", "Au": "8 Sc (6 at 2.83 and 2 at 2.86 Å) and 6 Ni at 3.28 Å"}, "lowest_mixture_of_other_formulas": [{"formula": "Sc2Au", "space_group": "Pnma", "share_of_atoms": 0.375, "formation_energy_eV_per_atom": -0.715, "structure_is_from": "the Materials Project"}, {"formula": "ScNi2", "space_group": "Fd-3m", "share_of_atoms": 0.375, "formation_energy_eV_per_atom": -0.488, "structure_is_from": "the Materials Project"}, {"formula": "ScPd", "space_group": "Pm-3m", "share_of_atoms": 0.25, "formation_energy_eV_per_atom": -0.908, "structure_is_from": "the Materials Project"}], "energy_above_that_mixture_meV_per_atom": 34}, "structure": {"cell": {"a": 4.6, "c": 22.563}, "sites": [["Sc", "6c", 0, 0, 0.1231], ["Sc", "6c", 0, 0, 0.3734], ["Ni", "6c", 0, 0, 0.252], ["Pd", "3a", 0, 0, 0], ["Au", "3b", 0, 0, 0.5]], "relaxed_in": "r²SCAN", "before_relaxation": {"source": "a calculated one from the Alexandria database", "space_group": "R-3m", "cell": {"a": 4.633, "c": 22.723}, "sites": [["Sc", "6c", 0, 0, 0.1229], ["Sc", "6c", 0, 0, 0.3733], ["Ni", "6c", 0, 0, 0.2517], ["Pd", "3a", 0, 0, 0], ["Au", "3b", 0, 0, 0.5]]}}, "notes_on_the_results": {"notes": ["The formation energy is relative to hcp Sc (ferromagnetic in r²SCAN, unlike the real metal; the moments lower that metal by about 40 meV per Sc atom), ferromagnetic fcc Ni, fcc Pd (ferromagnetic in r²SCAN, unlike the real metal; the moments lower that metal by about 10 meV per Pd atom) and fcc Au.", "The magnetic order is undecided, since the lowest states are too close to rank with confidence. Only some starts reach its moments, and DFT often gives such a metal moments that the real one lacks, so this one's may not be real."]}, "run_times": {"relaxation_and_ground_state": ["The learned potential PET-OMat, first guess at the structure, which DFT may not use (8 atoms): 12 s on 4 vCPUs (AMD EPYC).", "Our DFT code, r²SCAN single point, 9 runs: from 9 s (8 atoms, 256 k-points, light settings) to 43 s (16 atoms, 128 k-points, spin-polarised, light settings) on 4 vCPUs (AMD EPYC), summing to 3.2 min.", "Our DFT code, r²SCAN single point, 5 runs (spin-polarised): from 17 s (16 atoms, 128 k-points, light settings) to 23 s (8 atoms, 864 k-points) on 16 vCPUs (AMD EPYC), summing to 95 s.", "Our DFT code, r²SCAN relaxation, 2 runs (8 atoms, 256 k-points, spin-polarised, 4 steps): 10 to 11 s each on 16 vCPUs (AMD EPYC).", "Our DFT code, r²SCAN single point with band energies (8 atoms, 864 k-points, bands at 154 k-points, spin-polarised): 36 s on 16 vCPUs (AMD EPYC).", "Our DFT code, r²SCAN single point with density of states, 2 runs (8 atoms, 196 k-points, 1,568-point k-mesh for the density of states, spin-polarised): 24 to 29 s each on 16 vCPUs (AMD EPYC).", "Our DFT code, r²SCAN+SOC single point with density of states (8 atoms, 196 k-points, 1,568-point k-mesh for the density of states): 63 s on 16 vCPUs (AMD EPYC).", "Together these used 85 vCPU-minutes."]}}